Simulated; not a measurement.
{"formula": "La2Pt4Si3Sb", "space_group": "P-4m2", "property": "orbital make-up of the electronic states", "method": {"name": "r²SCAN, with Löwdin's projections of the states", "program": "our DFT code", "known_error": "In our tests on 61 crystals, our DFT code and VASP agreed within 0.05 eV on a centre and 1 point on a share nine times in ten, but another choice of orbitals often changes a share by 10 to 60% of itself, and typically moves a centre by 0.1 eV, or by 0.3 for an early metal's d and 0.7 for a metal's p."}, "notes": ["Our DFT code projects the states on free atoms' orbitals, made orthogonal by Löwdin's method, and our own script averages over energy, so counts and shares are approximate.", "A shell's centre is the mean energy of the middle 80% of its filled states, over all its element's atoms, and its marks are the means around their 10% and 90% points. Its count includes its share of the bonds, so a formally empty shell has one too.", "Energies are from the Fermi level, and states are counted down to −12 eV, or −17 for La 5d, Si 3p, Sb 5s and Sb 5p. A shell may have gaps between its marks, so its centre is a mean and needn't be a level. Weight in a distant band can pull a mark far out, and the centre too.", "Densities of states are of both spins, and are converged to about 5%, except beside narrow peaks and in dips. Those at the Fermi level are averaged over about 0.1 eV, so beside a steep edge they take in its tail.", "The rest of the states lies in shells that aren't named, such as most elements' outer s, or in no orbital, as between the atoms. Most metals' empty p shells aren't projected on, so their neighbours' counts and shares take in part of that weight.", "The d shell of La is wide enough to take in part of the neighbours' states, so its weight in the filled states and at the Fermi level can be too high.", "The f shell of La is empty in the free atom, so its count is mixed in from other states, and its weight in the filled states and at the Fermi level depends much on the projection.", "These states are calculated without spin–orbit coupling, which would split Pt 5d and Sb 5p."], "values": {"filled_shells": {"La 5d": {"electrons_per_atom": 2.2, "centre_eV": -2.97, "lower_mark_eV": -8.1, "upper_mark_eV": -0.3}, "La 4f": {"electrons_per_atom": 0.2, "centre_eV": -2.33, "lower_mark_eV": -5.8, "upper_mark_eV": -0.2}, "Pt 5d": {"electrons_per_atom": 8.9, "centre_eV": -4.13, "lower_mark_eV": -6.1, "upper_mark_eV": -2.0}, "Si 3p": {"electrons_per_atom": 2.8, "centre_eV": -3.9, "lower_mark_eV": -6.6, "upper_mark_eV": -0.6}, "Sb 5s": {"electrons_per_atom": 1.5, "centre_eV": -10.48, "lower_mark_eV": -12.3, "upper_mark_eV": -3.0}, "Sb 5p": {"electrons_per_atom": 3.2, "centre_eV": -4.63, "lower_mark_eV": -8.0, "upper_mark_eV": -1.2}}, "states_at_the_fermi_level_per_eV_per_atom": 0.52, "mean_states_per_eV_per_atom_in_ranges_from_the_fermi_level": {"−1.5 to 0 eV": 0.47, "−0.3 to 0 eV": 0.51, "0 to 0.3 eV": 0.49, "0 to 1.5 eV": 0.38}, "shares_at_the_fermi_level_percent": {"La 5d": 29, "Pt 5d": 24, "Si 3p": 24, "La 4f": 5, "Sb 5p": 4, "Sb 5s": 1, "the rest": 13}, "states_at_the_fermi_level_per_eV_per_atom_of_its_element": {"La 5d": 0.75, "La 4f": 0.12, "Pt 5d": 0.31, "Si 3p": 0.42, "Sb 5s": 0.065, "Sb 5p": 0.21}}, "structure": {"cell": {"a": 4.394, "c": 10.077}, "sites": [["La", "2g", 0, 0.5, 0.2428], ["Pt", "1a", 0, 0, 0], ["Pt", "1b", 0.5, 0.5, 0], ["Pt", "2g", 0, 0.5, 0.6382], ["Si", "1c", 0.5, 0.5, 0.5], ["Si", "2g", 0, 0.5, 0.8792], ["Sb", "1d", 0, 0, 0.5]], "relaxed_in": "r²SCAN", "starting_structure": "a calculated one from the Alexandria database"}, "ground_state": {"method": "r²SCAN", "program": "our DFT code", "energy_above_hull_meV_per_atom": 83, "magnetic_order": "none"}, "notes_on_the_results": {"notes": ["Within 1.5 eV of the Fermi level the density of states, per eV and atom and averaged over about 0.1 eV, is highest (0.60) at −0.75 eV. Within 1.5 eV of the Fermi level it is lowest (0.28) at +0.65 eV."]}, "run_times": {"this_property": ["Our DFT code, r²SCAN single point with density of states (10 atoms, 256 k-points, 1,575-point k-mesh for the density of states): 29 s on 16 vCPUs (AMD EPYC)."]}}